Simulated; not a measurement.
{"formula": "Sc5CoIn4", "space_group": "P4/mmm", "property": "magnetic moments under pressure", "method": {"name": "r²SCAN, from cells of slightly less and more volume with the shape and atoms relaxed, at 0 K", "program": "dft", "known_error": "In our tests of r²SCAN on three strongly magnetic metals, the net moment's fall with pressure was within 12% of the measured one in two of them, but three times too small in YFe₂, and in 29 crystals whose d ln m/d ln V was 1 or more, another meta-GGA found no magnetic order in half, and typically differed by a factor of two in the rest."}, "notes": ["The remaining notes are on the crystal's structure and ground state.", "r²SCAN puts the magnetic metals Cr, Fe and Co too low in energy beside many of their compounds, so one that has been made can seem unstable, most of all where that element is among its competing phases.", "r²SCAN can give a metal moments that are too large, or that the real one lacks, and can choose the wrong order."], "caution": "The crystal's structure or ground state is in some doubt; see the notes after the results.", "values": {"log_moment_slope_with_log_volume": 0.71, "hydrostatic_bulk_modulus_GPa": 75.9}, "structure": {"cell": {"a": 3.249, "c": 19.94}, "sites": [["Sc", "1a", 0, 0, 0], ["Sc", "2g", 0, 0, 0.2141], ["Sc", "2g", 0, 0, 0.4247], ["Co", "1d", 0.5, 0.5, 0.5], ["In", "2h", 0.5, 0.5, 0.1069], ["In", "2h", 0.5, 0.5, 0.3188]], "relaxed_in": "r²SCAN", "starting_structure": "a calculated one from the Alexandria database"}, "ground_state": {"method": "r²SCAN", "program": "dft", "energy_above_hull_meV_per_atom": 3, "magnetic_order": "ferrimagnetic", "kind_of_order_is_decided_in_this_method": false}, "notes_on_the_results": {"notes": ["With 2% less and more volume (steps of 0.02 in ln V), and the shape and atoms relaxed, in the same magnetic order, the pressure changes by +1.58 and −1.46 GPa, which is a bulk modulus of 75.9 GPa. Each 1% of volume changes a by 0.34% and c by 0.33%.", "The integral of the spin density's size, which is 0.38 μB per atom, changes by −1.41% when squeezed and by +1.42% when stretched, so d ln m/d ln V is 0.71. The net moment changes by +0.006 and −0.002 μB per formula unit.", "The remaining notes are on the crystal's structure and ground state.", "The magnetic order is undecided, since the lowest states are too close to rank with confidence."]}, "run_times": {"this_property": ["r²SCAN relaxation in a fixed cell, 7 runs (10 atoms, 484 k-points, spin-polarised): from 17 s (1 step) to 33 s (3 steps) on 16 vCPUs (AMD EPYC), summing to 3.0 min."]}}